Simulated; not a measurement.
{"formula": "SrZnOSe", "space_group": "P6_3mc", "property": "Bader charges", "method": {"name": "r²SCAN, with Bader's analysis of the density", "program": "our DFT code", "known_error": "In our tests on over 100 crystals, our DFT code's and VASP's mean charges of an element differed by 0.01 e in the median, and by about 0.3 e at most, in perchlorates, where our DFT code's match a calculation with all the electrons."}, "notes": ["A Bader charge is not an oxidation state: in a salt it's usually smaller, and in an alloy it also counts how the atoms share the space.", "Our own script averages the atoms' charges, and gives any maximum of the density on a bond between two like atoms of a non-metal or metalloid to those atoms.", "The remaining notes are on the crystal's structure and ground state.", "The gap in r²SCAN is typically 20 to 30% too narrow, by our tests."], "values": {"mean_charges_e": {"Sr": 1.57, "Zn": 0.93, "O": -1.42, "Se": -1.08}, "mean_basin_volumes_Å3": {"Sr": 18.4, "Zn": 13.8, "O": 18.0, "Se": 32.4}}, "structure": {"cell": {"a": 4.02, "c": 11.805}, "sites": [["Sr", "2b", "1/3", "2/3", 0], ["Zn", "2a", 0, 0, 0.2187], ["O", "2a", 0, 0, 0.0588], ["Se", "2b", "1/3", "2/3", 0.2977]], "relaxed_in": "r²SCAN", "starting_structure": "a calculated one, made by putting other elements into a structure from the Materials Project or the Crystallography Open Database and relaxing it with the learned potential PET-OMat"}, "ground_state": {"method": "r²SCAN", "program": "our DFT code", "energy_above_hull_meV_per_atom": 0, "magnetic_order": "none"}, "run_times": {"this_property": ["Our DFT code, r²SCAN single point with Bader charges (8 atoms, 324 k-points): 9 s on 4 vCPUs (AMD EPYC)."]}}